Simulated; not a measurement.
{"formula": "ZrCo5Ga7", "space_group": "Imm2", "property": "magnetocrystalline anisotropy and orbital moments", "method": {"name": "r²SCAN with spin–orbit coupling, in the projected form, by second variation, summed by tetrahedra, without the spins' canting", "program": "dft", "known_error": "On 20 ferromagnetic metals in our tests, given their measured structures and orders, it had the measured easy direction for 16 and the anisotropy constant within a factor of two for 10, but another order can reverse its sign. r²SCAN has no unique form for spins that can tilt. On 60 random magnets with small cells, in the DFT code but with smearing, older PAW data and coarser k-meshes, the spin–orbit part in its multicollinear form, which we trust less, differed from the projected form's by a median of 21%, and had the other sign for 6."}, "notes": ["The anisotropy field is 2K/M, the magnetic hardness is √(K/μ₀M²), and the bound on the energy product is for a coercivity as large as that field.", "The anisotropy is for 0 K, and includes the dipolar energy. We haven't tested the orbital moments against measurements.", "An element's sites are numbered as they come in the structure.", "The remaining notes are on the crystal's structure and ground state.", "r²SCAN puts the magnetic metals Cr, Fe and Co too low in energy beside many of their compounds, so one that has been made can seem unstable, most of all where that element is among its competing phases.", "r²SCAN can give a metal moments that are too large, or that the real one lacks, and can choose the wrong order."], "values": {"anisotropy_constant_MJ_per_m3": 0.34, "anisotropy_energy_meV_per_magnetic_atom": 0.075, "easy_axis": "b", "hard_axis": "a", "direction_is_clear_of_the_k_point_error": true, "anisotropy_field_T": 2.0, "magnetic_hardness_parameter": 1.52, "bound_on_the_energy_product_kJ_per_m3": 37, "spin_magnetisation_T": 0.43, "orbital_moments_μB": {"spins along b": {"Zr": 0.009, "Co1": 0.083, "Co2": 0.07, "Ga1": -0.001, "Ga2": -0.001, "Ga3": 0.001, "Ga4": -0.002, "Ga5": -0.003}, "spins along c": {"Zr": 0.009, "Co1": 0.072, "Co2": 0.07, "Ga1": -0.002, "Ga2": -0.003, "Ga3": -0.003, "Ga4": 0.0, "Ga5": 0.0}}}, "structure": {"cell": {"a": 4.918, "b": 8.563, "c": 8.37}, "sites": [["Zr", "2a", 0, 0, 0], ["Co", "2b", 0, 0.5, 0.2728], ["Co", "8e", 0.2443, 0.2568, 0.7515], ["Ga", "2a", 0, 0, 0.3509], ["Ga", "2a", 0, 0, 0.6654], ["Ga", "2b", 0, 0.5, 0.7306], ["Ga", "4d", 0, 0.3062, 0.4917], ["Ga", "4d", 0, 0.3423, 0.0156]], "relaxed_in": "r²SCAN", "starting_structure": "a calculated one from the Alexandria database"}, "ground_state": {"method": "r²SCAN", "program": "dft", "energy_above_hull_meV_per_atom": 45, "magnetic_order": "ferromagnetic"}, "notes_on_the_results": {"notes": ["Spin–orbit coupling is added to the collinear state by second variation. In r²SCAN the spin moments within atomic spheres are Zr 0.06, Co1 1.40, Co2 1.43, Ga1 −0.04, Ga2 −0.04, Ga4 −0.03, Ga5 −0.03 μB.", "The easiest direction is b. Spins along c cost 0.075 meV per magnetic atom more, and along a, the hardest, 0.243. The barrier between the first two is K = 0.341 MJ/m³, to within about 0.030 from the k-points and how they are summed.", "In meV per magnetic atom, the energy along c less that along b is made of +0.061 from spin–orbit coupling in second variation with smearing, +0.004 from removing the smearing and +0.010 from the dipolar fields between the atoms (without a sample's shape). Half the change in each element's spin–orbit energy is Zr +0.017, Co +0.054, Ga −0.012. That splits what two elements cause together equally between them, and would add up to the first part if second order were exact.", "Orbital moments are means over a site's atoms, projected on orthogonalised (Löwdin) atomic orbitals, in second variation, and positive where parallel to the atom's spin.", "The dipolar part is summed over the spin density of the run without spin–orbit coupling. It leaves out each atom's field on itself, taking an atom to be all the points that lie nearest to it.", "In its projected form, r²SCAN sees the spin density only along the direction that is being tested, so a tilt of the spins away from that direction has no exchange field. Symmetry lets the spins cant when they lie along some of these directions. The projected form leaves out the energy of that canting, which can exceed the whole anisotropy, and reverse its sign.", "The finest k-mesh has 2,880 points. The directions' energies are summed on it by tetrahedra, which have no smearing but converge more slowly with the k-mesh. The density, the spin and orbital moments and the elements' shares have a Gaussian smearing of 0.1 eV. The PAW data and the cutoff, of 561 eV, are the defaults of the DFT code."]}, "run_times": {"this_property": ["r²SCAN single point (13 atoms, 360 k-points, spin-polarised): 83 s on 8 vCPUs (Intel Xeon).", "NumPy and SciPy, dipolar sum over the spin density: 7 s on 8 vCPUs (Intel Xeon).", "r²SCAN single point with force-theorem magnetic anisotropy, continued from the converged state (13 atoms, 360 k-points, 2,880-point k-mesh for the non-self-consistent bands, spin-polarised): 13 min on 8 vCPUs (Intel Xeon).", "Together these used 1.9 vCPU-hours."]}}